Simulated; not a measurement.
{"formula": "Sc2Pt3Zn2", "space_group": "C2/m", "property": "plasma frequency and Fermi velocity", "method": {"name": "r²SCAN", "program": "The DFT code and BoltzTraP2 26.3.1", "known_error": "In our tests on 28 metals, its plasma frequencies missed the measured ones by 13% in the median and were mostly too high, most of all in the magnets Fe and FeSn, at 1.7 and 2.6 times the measured."}, "notes": ["BoltzTraP2 interpolated the bands from 1272 irreducible k-points. The sums over the Fermi surface are at 300 K, without spin–orbit coupling. The plasma frequency is Drude's, unscreened. All electrons are taken to have one mean free path λ, which isn't calculated. Correlations that make electrons heavier are left out."], "structure": {"cell": {"a": 7.834, "b": 4.621, "c": 7.481, "beta": 119.64}, "sites": [["Sc", "4i", 0.4161, 0, 0.1653], ["Pt", "2a", 0, 0, 0], ["Pt", "4i", 0.2008, 0, 0.74], ["Zn", "4i", 0.19, 0, 0.3951]], "relaxed_in": "r²SCAN", "starting_structure": "a calculated one from the Alexandria database"}, "values": {"plasma_frequency_eV": 4.28, "rms_fermi_velocity_1e5_m_per_s": 5.25, "resistivity_times_mean_free_path_1e-16_ohm_m2": 15.9, "lowest_plasma_frequency_eV": 3.65, "highest_plasma_frequency_eV": 5.05, "resistivity_times_mean_free_path_along_best_axis_1e-16_ohm_m2": 12.7, "resistivity_times_mean_free_path_along_worst_axis_1e-16_ohm_m2": 20.5}, "ground_state": {"method": "r²SCAN", "program": "dft", "energy_above_hull_meV_per_atom": 49, "magnetic_order": "none"}, "notes_on_the_results": {"notes": ["The plasma frequency is 5.05 eV at 9° from [101], 4.02 along b and 3.65 at 6° from [10−1], with a root mean square of 4.28. On their own k-mesh, these sums have 0.43 states per eV and atom at the Fermi level.", "The resistivity times λ is 12.7 × 10⁻¹⁶ Ω m² at 9° from [101], 16.5 along b and 20.5 at 6° from [10−1], with a harmonic mean of 15.9."]}, "run_times": {"this_property": ["r²SCAN single point with band energies, 5 runs (7 atoms, 360 k-points): from 9 s (bands at 172 k-points) to 18 s (bands at 1,272 k-points) on 16 vCPUs (AMD EPYC), summing to 64 s.", "BoltzTraP2, band interpolation and Boltzmann transport, 3 runs (7 atoms, 4 bands): from 6 s (172 irreducible k-points) to 11 s (1,272 irreducible k-points) on 4 vCPUs (AMD EPYC), summing to 23 s.", "Together these used 19 vCPU-minutes."]}}